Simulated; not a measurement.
{"formula": "Zr4PtN2", "space_group": "Cmcm", "property": "optical response and colour of a metal", "method": {"name": "r²SCAN", "program": "dft", "known_error": "In our tests on 21 metals, its reflectance near 633 nm missed the measured one by 4 percentage points in the median, but by 19 to 28 in copper, TiN and AuAl₂, and in an earlier test by 38 in VN."}, "notes": ["The spectrum is that of independent particles, without local fields or spin–orbit coupling. The free electrons' damping isn't calculated, but taken as 0.1 eV. The transitions between bands are smeared by 0.1 eV, and their lifetimes, which would smooth peaks and dips, are left out.", "A reflectance is a flat surface's at normal incidence, and the colour is that of its mirror reflection in daylight. They and ε are means over polarisations. The film is free-standing and has that mean ε, and the sunlight is AM1.5G. The sphere is far smaller than the wavelength, and a value for a range is a mean over photon energy.", "The lowest plasmon is taken as the first energy at which ε₁ rises through zero with an ε₂ under 2, or under 5 if that zero is sharp. The strongest peak of energy loss can lie far higher. Over 8 eV ε₁ often grazes zero, so the plasmon can be many eV wide, and another zero could have counted. Its energy hasn't been tested against measurement."], "structure": {"cell": {"a": 3.352, "b": 11.141, "c": 11.814}, "sites": [["Zr", "4a", 0, 0, 0], ["Zr", "4c", 0, 0.4236, 0.25], ["Zr", "8f", 0, 0.2645, 0.6063], ["Pt", "4c", 0, 0.1113, 0.25], ["N", "8f", 0, 0.3667, 0.0603]], "relaxed_in": "r²SCAN", "starting_structure": "a calculated one from the Alexandria database"}, "values": {"unscreened_plasma_energy_of_free_electrons_eV": 3.63, "least_unscreened_plasma_energy_over_polarisations_eV": 2.5, "polarisation_of_plasmon_and_onset": "along a", "lowest_plasmon_eV": 15.28, "interband_onset_eV": null, "reflectance_percent": {"450 nm": 43, "550 nm": 51, "633 nm": 53, "650 nm": 54}, "permittivity_at_633_nm": {"ε1": 0.79, "ε2": 16}, "interband_ε2": {"0.5 eV": 56, "0.75 eV": 45, "1 eV": 31, "1.25 eV": 26, "1.5 eV": 21, "2 eV": 16, "3 eV": 10, "5 eV": 9.1}, "colour_CIELAB": {"L*": 76, "a*": 0, "b*": 7, "C*": 7}, "sunlight_absorbed_by_an_opaque_piece_percent": 44, "daylight_through_a_10_nm_film_percent": 30, "width_of_hyperbolic_range_eV": 0.0, "absorption_of_a_small_sphere_in_water_um2_per_um3": {"400 to 700 nm": 18, "700 to 1350 nm": 4.9}, "mean_interband_ε2_from_800_to_2500_nm": 34}, "ground_state": {"method": "r²SCAN", "program": "dft", "energy_above_hull_meV_per_atom": 28, "magnetic_order": "none"}, "notes_on_the_results": {"notes": ["The free electrons' plasma energy is 3.63 eV (4.6 along a, 3.5 along b and 2.5 along c). The plasmon is given for light polarised along a, where the crystal conducts best. That polarisation's ε₁ first rises through zero at 3.40 eV, but with an ε₂ of 7.3 that is too damped to count as a plasmon. The lowest zero that is sharp, or has little loss, is the plasmon at 15.28 eV.", "For light polarised along a, the ε₂ of the transitions between bands is already over 1 at 0.3 eV, the lowest energy that is looked at, so no onset is given. A clear window, in which it stays under 1 just above the plasmon, is looked for only where the plasmon lies under 5 eV.", "At 633 nm, by axis, ε is −5.9 + 13i along a, −2.1 + 18i along b and 10 + 19i along c. Depending on the polarisation, it reflects 58% along a, 54% along b and 48% along c, a contrast of 10 points.", "The absorption of a small sphere of it in water has no strong, clear peak between 0.5 and 5 eV, but rises to 43 μm² per μm³ by 5 eV. The sphere's plasmon needs ε₁ near −3.5 and a small ε₂.", "From 0.49 eV to 3.39 eV, ε₁ is negative for one polarisation and positive for another, and that is the widest of several such stretches. But to count as hyperbolic it has to be larger in size than ε₂ in both, and no such range is 0.05 eV wide. Within that stretch it comes nearest at 1.32 eV, where ε is −22 + 26i along a, −6.2 + 31i along b and 13 + 16i along c."]}, "run_times": {"this_property": ["r²SCAN single point with independent-particle optics (14 atoms, 324 k-points, 196 bands, k·p interpolation between the k-points): 3.7 min on 4 vCPUs (AMD EPYC)."]}}